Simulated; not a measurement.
{"formula": "CsNaTe", "space_group": "P4/nmm", "property": "point defect", "of": {"defect": "I on Te's site"}, "method": {"name": "r²SCAN+rVV10 supercell at one k-point, searched from several starting structures in PBEsol, corrected for its size, and set against HSE06's band edges", "program": "VASP 6.6.1, with our DFT code for the band edges and the permittivity, and pydefect 0.10.1 for the correction"}, "notes": ["Charges from +1 to −1 were calculated, in a supercell of 48 atoms whose images lie 13.6 Å apart. There, at one mean-value k-point, away from Γ, VASP relaxed nine defect structures with PBEsol, and then, with r²SCAN+rVV10, the best at each charge that the defect held. A relaxation stops, often at its first step in the second functional, once it is predicted to gain under 4 meV more in the first or 8 meV in the second, and that gain is counted. One that runs out of steps may have up to 50 meV left. The size correction (after Kumagai and Oba) uses a static permittivity of 7.3 to 7.6 by axis.", "The remaining notes are on the crystal's structure and ground state.", "The gap in r²SCAN+rVV10 is typically 20 to 30% too narrow, by our tests.", "With spin–orbit coupling a gap in r²SCAN+rVV10 is usually too narrow, so it needn't be nearer the real one than the gap without."], "caution": "Some of these results are doubtful; see the notes after them.", "structure": {"origin_choice": 2, "cell": {"a": 5.278, "c": 8.508}, "sites": [["Cs", "2c", 0.25, 0.25, 0.3449], ["Na", "2a", 0.75, 0.25, 0], ["Te", "2c", 0.25, 0.25, 0.7998]], "relaxed_in": "r²SCAN+rVV10", "starting_structure": "a calculated one from the Materials Project"}, "values": {"host_band_gap_eV": 2.9, "stable_charges": [1, 0], "transition_levels": [{"charges": "+1/0", "above_valence_band_eV": 2.84, "below_conduction_band_eV": 0.06, "kind": "shallow donor"}], "formation_energy_with_fermi_level_at_valence_band_top_eV": {"+1": -1.75, "0": 1.08}, "formation_energy_with_fermi_level_in_mid_gap_eV": -0.31, "growth_for_these_energies": {"favours_the_defect": "most", "chemical_potentials_from_elements_at_0_K_eV": {"I": -3.19, "Te": -3.31}, "in_equilibrium_with": ["elemental Na", "solid CsI from the Materials Project"]}}, "ground_state": {"method": "r²SCAN+rVV10", "program": "our DFT code", "energy_above_hull_meV_per_atom": 0, "magnetic_order": "none"}, "notes_on_the_results": {"notes": ["Aligned by the mean electrostatic potential, HSE06's valence-band top lies 0.28 eV below r²SCAN+rVV10's, and its conduction-band bottom 0.02 eV above r²SCAN+rVV10's, whose gap is 2.59 eV with the supercell's settings. These values leave out spin–orbit coupling, which narrows the ground state's gap by 0.25 eV. Unless it is said below, a deep level stays put while those edges move, so its depth changes by that edge's shift.", "The level (+1/0) is shallow: no deeper state of its electron was found by a search that began in PBEsol, and a hydrogen-like model with a calculated band mass of 0.25 free-electron masses binds it by roughly 0.061 eV.", "At a charge of +1, it has 4 Na at 3.29 Å and 5 Cs at 4.04 to 4.07 Å, where Te had 4 Na at 3.14 Å and 5 Cs at 3.87 to 3.93 Å.", "At a charge of −1 the extra electrons spread widely from each of the search's usual starting structures that settled in PBEsol, whose conduction band lies too low. So three distorted starting structures were relaxed again at a k-point where that band lies 0.47 eV higher. None gave a settled structure with those electrons localised in the gap. A DX centre isn't ruled out.", "I₂ is taken as no richer than at 1000 K and 1 bar, and all else is at 0 K. With the Fermi level less than 1.75 eV above the valence-band top its energy is below zero, so it would form until it had pushed the Fermi level back.", "Only the nearest neighbours are listed, so longer bonds may be left out. HSE06 often makes so wide a gap too narrow, by a few tenths of an eV or, in the widest, by over 2 eV, so levels may lie further from one edge or both than is given, and one just inside the true gap may be missed. The edges' error also passes into the formation energies of charged states, and of those with a shallow or localised carrier.", "The remaining notes are on the crystal's structure and ground state.", "Learned potentials relaxed some other structures of this formula and put them higher, and DFT didn't calculate them, so one may still be lower."], "on_the_method": {"known_error": "Twenty donors' levels were 0.15 eV from measured ones on average, but the seven deeper than 0.1 eV were 0.4 off and the worst 1.4; formation energies were 0.5 eV off for Schottky and Frenkel pairs, nearly all in halides, and a like calculation of neutral oxygen vacancies was 0.8 eV off."}}, "run_times": {"this_property": ["Our DFT code, r²SCAN single point, 2 runs (6 atoms): 7 s (36 k-points) and 8 s (150 k-points) on 4 vCPUs (AMD EPYC).", "Our DFT code, r²SCAN single point with band energies, 2 runs (6 atoms, 36 k-points): 8 s (bands at 12 k-points) and 12 s (bands at 46 k-points) on 4 vCPUs (AMD EPYC).", "Our DFT code, HSE06 single point with band energies (6 atoms, 75 k-points, bands at 2 k-points): 43 s on 16 vCPUs (Intel Xeon).", "Our DFT code, r²SCAN single point with band energies (6 atoms, 72 k-points, bands at 4 k-points): 13 s on 4 vCPUs (Intel Xeon).", "Our DFT code, r²SCAN DFPT Γ-point phonons, permittivity and Born charges with their ground state (6 atoms, 64 k-points, further k-points of its own for the field's response): 15 s on 16 vCPUs (AMD EPYC).", "pydefect, finite-size charge corrections, 8 runs: 3 to 4 s each on 4 vCPUs (Intel Xeon), summing to 30 s.", "Its runs, timed or not, include those on the perfect crystal, and any on an element, but not those behind its hull of competing phases."]}}